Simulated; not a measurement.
{"formula": "Pt4Cu", "space_group": "I4/m", "property": "relaxed structure and formation energy", "method": {"name": "r²SCAN", "program": "dft", "known_error": "On alloys and other crystals with few anions or none in our tests, it missed measured formation enthalpies by 0.05 eV per atom and volumes by 1.5% on average. Its competing phases and elements may have used any of our builds. Put on one zero, their energies agreed within 0.13 meV per atom in nine of ten, but about one magnetic run in fifty ended in another state."}, "notes": ["A learned potential took the relaxation's first steps, and DFT finished it. No distortion of lower symmetry was looked for, except any that an order of spins or orbitals brings, so the crystal may be unstable against one.", "The values with spin–orbit coupling rest on a further run, with no atom moved. All the others leave it out.", "The hull is built from a list of measured and predicted phases of these elements, in the same method. Most of those were relaxed by a learned potential and then loosely by DFT, which in a few left the potential's cell as it was.", "In our tests the cohesive energies of 22 transition metals missed by 0.4 eV per atom on average, and a compound carries its elements' errors in proportion.", "The states at the Fermi level are averaged over about 0.1 eV.", "The formation energy is relative to fcc Pt and fcc Cu."], "values": {"formation_energy_eV_per_atom": -0.086, "energy_above_hull_meV_per_atom": 32, "cohesive_energy_eV_per_atom": 5.41, "band_gap_eV": 0.0, "states_at_fermi_level_per_eV_per_atom": 1.3, "unenhanced_sommerfeld_coefficient_mJ_per_K2_per_mol_of_atoms": 3.06, "density_g_per_cm3": 19.16, "volume_Å3_per_atom": 14.63, "magnetic_order": "none", "formation_energy_with_spin_orbit_eV_per_atom": -0.082, "band_gap_with_spin_orbit_eV": 0.0, "states_at_fermi_level_with_spin_orbit_per_eV_per_atom": 1.18, "dimensions_of_bonding": 3, "is_polar": false, "nearest_neighbours_Å": {"Pt–Pt": 2.7, "Pt–Cu": 2.71}, "neighbours": {"Pt": "9 Pt at 2.70 to 2.78 Å and 3 Cu (1 at 2.71 and 2 at 2.75 Å) [cuboctahedron]", "Cu": "12 Pt (4 at 2.71 and 8 at 2.75 Å) [cuboctahedron]"}, "shortest_distances_of_other_pairs_Å": {"Cu–Cu": 3.89}, "lowest_mixture_of_other_formulas": [{"formula": "Pt3Cu", "space_group": "Cmmm", "share_of_atoms": 0.6, "formation_energy_eV_per_atom": -0.141, "structure_is_from": "Alexandria"}, {"formula": "Pt7Cu", "space_group": "Fm-3m", "share_of_atoms": 0.4, "formation_energy_eV_per_atom": -0.082, "structure_is_from": "the Materials Project"}], "energy_above_that_mixture_meV_per_atom": 32}, "structure": {"cell": {"a": 6.133, "c": 3.889}, "sites": [["Pt", "8h", 0.2009, 0.3943, 0], ["Cu", "2a", 0, 0, 0]], "relaxed_in": "r²SCAN", "before_relaxation": {"source": "a calculated one from the Alexandria database", "space_group": "I4/m", "cell": {"a": 6.188, "c": 3.933}, "sites": [["Pt", "8h", 0.2007, 0.3948, 0], ["Cu", "2a", 0, 0, 0]]}}, "notes_on_the_results": {"notes": ["Another structure of this formula, one built by analogy with a form of Pt₄Ag, in space group R-3m, lies 18 meV per atom above the crystal.", "No lower state came from starting with parallel or opposed spins. The first, coarse run had moments, which died in the relaxation."]}, "run_times": {"relaxation_and_ground_state": ["The learned potential PET-MAD, first guess at the structure, which DFT may not use (5 atoms): 13 s on 4 vCPUs (AMD EPYC).", "r²SCAN single point, 11 runs: from 7 s (5 atoms, 1,215 k-points) to 44 s (10 atoms, 250 k-points, spin-polarised, light settings) on 4 vCPUs, summing to 3.2 min.", "r²SCAN relaxation, 2 runs (5 atoms, 500 k-points, spin-polarised, 5 steps): 15 to 21 s each on 4 vCPUs.", "r²SCAN single point with band energies (5 atoms, 640 k-points, bands at 411 k-points): 31 s on 4 vCPUs (Intel Xeon Platinum 8259CL).", "r²SCAN single point with density of states (5 atoms, 360 k-points, 2,880-point k-mesh for the density of states): 13 s on 4 vCPUs (Intel Xeon 6975P-C).", "r²SCAN+SOC single point with density of states (5 atoms, 360 k-points, 2,880-point k-mesh for the density of states): 3 s on one H100 GPU.", "Together these used 19 vCPU-minutes and 3 s of an H100."]}}